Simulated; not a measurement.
{"formula": "Cu6SnWSe8", "space_group": "F-43m", "property": "large polarons", "method": {"name": "r²SCAN, by Fröhlich's model and Feynman's solution of it, from the band masses, the Born charges and the vibrations at Γ", "program": "dft", "known_error": "In our tests on six simple semiconductors and halides, the electrons' coupling lay within 20% of the value that follows from measurements in five (listed by Devreese, arXiv:cond-mat/0004497) and was half of it in CuCl (whose measured phonon we took from memory), and holes, edges of d or f bands and compounds of Pb, Bi or Po weren't tested."}, "notes": ["Spin–orbit coupling is left out. Where an edge is made of the levels of Sn or W or Se, other than s levels, it can change that carrier's mass severalfold, and the other values change with the mass.", "Masses are in electron masses, at the polar phonons' energy from each band edge, and α is the Fröhlich coupling. The model leaves out short-range forces, which can trap a carrier whatever its α.", "The remaining notes are on the crystal's structure and ground state.", "r²SCAN puts Cu's and Ag's filled d levels too high, so such a compound's gap is typically 0.6 to 1.1 eV too narrow, and can close."], "caution": "Some of these results are doubtful; see the notes after them.", "values": {"electron_frohlich_coupling": 0.116, "electron_polaron_binding_meV": 2.5, "electron_polaron_mass_m_e": 0.11, "hole_frohlich_coupling": 0.325, "hole_polaron_binding_meV": 7.1, "hole_polaron_mass_m_e": 1.1, "mean_longitudinal_polar_phonon_meV": 22}, "structure": {"cell": {"a": 11.293}, "sites": [["Cu", "24f", 0.2468, 0, 0], ["Sn", "4c", 0.25, 0.25, 0.25], ["W", "4a", 0, 0, 0], ["Se", "16e", 0.3816, 0.3816, 0.3816], ["Se", "16e", 0.8775, 0.8775, 0.8775]], "relaxed_in": "r²SCAN", "starting_structure": "a calculated one from the Open Quantum Materials Database"}, "ground_state": {"method": "r²SCAN", "program": "dft", "energy_above_hull_meV_per_atom": 0, "magnetic_order": "none"}, "notes_on_the_results": {"notes": ["ε∞ is 9.23 and ε₀ is 10.6, and 1/ε∞ − 1/ε₀, as a mean over directions, is 0.0139. The longitudinal polar modes that screen most lie between 13 and 28 meV.", "Electrons: the conductivity mass is 0.11, and α uses ⟨√m⟩² = 0.11. Summed over the polar modes, α is 0.12, and with a mean phonon of 22 meV the length √(ħ/2mω) is 40.6 Å. The polaron is bound by 2.5 meV, and its mass is 0.11.", "Holes: the conductivity mass is 1.0, and α uses ⟨√m⟩² = 0.84, over 3 bands. Summed over the polar modes, α is 0.32, and with a mean phonon of 22 meV the length √(ħ/2mω) is 14.4 Å. The polaron is bound by 7.1 meV, and its mass is 1.1. By direction and band, the masses run from about 0.10 to 3.3 or more, so one mass stands for them only roughly.", "With so narrow a calculated gap, ε∞ and a light band's mass can be far off, and the polarons' values with them.", "The remaining notes are on the crystal's structure and ground state.", "The ground state's band edges weren't searched for again with spin–orbit coupling, so its gap with that may be too wide."]}, "run_times": {"this_property": ["r²SCAN DFPT Γ-point phonons, permittivity and Born charges with their ground state (16 atoms, 5×5×5 k-mesh, further k-points of its own for the field's response): 3.0 min on 16 vCPUs (AMD EPYC).", "r²SCAN single point with band energies (16 atoms, 4×4×4 k-mesh, bands at 49 k-points): 22 s on 16 vCPUs (AMD EPYC).", "Together these used 54 vCPU-minutes."]}}